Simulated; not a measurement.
{"formula": "MgB7", "space_group": "Imma", "property": "point defect", "of": {"defect": "C on B's site", "site": ["B", "8h", 0, 0.1411, 0.3843]}, "method": {"name": "DD-RSH-CAM supercell at one k-point, with the atoms held where r²SCAN left them after a search in PBEsol, and corrected for its size", "program": "VASP 6.6.1, with our DFT code for the band gap and the permittivities, and pydefect 0.10.1 for the correction", "known_error": "Seventeen donors' levels were 0.19 eV from measured ones on average, but the six deeper than 0.1 eV were 0.4 off and the worst 1.7."}, "notes": ["Charges from +1 to −1 were calculated, in a supercell of 128 atoms whose images lie 10.1 Å apart. There, at one mean-value k-point, away from Γ, VASP relaxed eleven defect structures with PBEsol, and then, with r²SCAN, the best at each charge that the defect held. A relaxation stops, often at its first step in the second functional, once it is predicted to gain under 4 meV more in the first or 8 meV in the second, and that gain is counted. One that runs out of steps may have up to 50 meV left. The size correction (after Kumagai and Oba) uses a static permittivity of 12 to 63 by axis. Of three sites it is on the one that is lowest at a charge of +1, by 1.17 and 1.51 eV in PBEsol. Its other charges were started only there, and on another site its levels may differ. Of the five sites that B has, only three were calculated.", "The remaining notes are on the crystal's structure and ground state.", "The gap in r²SCAN is typically 20 to 30% too narrow, by our tests."], "caution": "Some of these results are doubtful; see the notes after them.", "structure": {"cell": {"a": 5.957, "b": 10.437, "c": 8.1}, "sites": [["Mg", "4c", 0.25, 0.25, 0.25], ["Mg", "4e", 0, 0.25, 0.6347], ["B", "8h", 0, 0.0825, 0.1761], ["B", "8h", 0, 0.1411, 0.3843], ["B", "8h", 0, 0.1662, 0.9755], ["B", "16j", 0.1557, 0.0637, 0.8368], ["B", "16j", 0.2468, 0.078, 0.0447]], "relaxed_in": "r²SCAN", "starting_structure": "a measured one from the Crystallography Open Database"}, "values": {"stable_charges": null, "transition_levels": null}, "ground_state": {"method": "r²SCAN", "program": "our DFT code", "energy_above_hull_meV_per_atom": 0, "magnetic_order": "none"}, "notes_on_the_results": {"notes": ["VASP then ran DD-RSH-CAM on three of the defect's structures and on the perfect cell, with the atoms held. Those are the states that were stable in r²SCAN or might become so, and the hybrid hasn't tested any other charge. The valence-band top is the perfect cell's highest level, moved by r²SCAN's step from its k-point to the true top, and the gap of 2.2 eV is DD-RSH-CAM's by our DFT code. DD-RSH-CAM's share of exact exchange falls from 100% at short range to 12% at long range, which is the inverse of the crystal's electronic permittivity, and is half way between at 0.3 Å.", "Its levels in DD-RSH-CAM aren't settled, since at a charge of 0 a carrier has a wide orbital, which in so small a cell gains up to 0.2 eV too much by exchange with itself.", "Counting from the valence-band top, the study from r²SCAN's energies, in HSE06's gap of 2.2 eV, has (+1/0) at 2.11 eV. That puts (+1/0) 0.05 eV below HSE06's conduction-band bottom.", "These further numbers aren't settled. By DD-RSH-CAM's own states, at +1, 0 and −1, (+1/0) lies 0.09 eV below the conduction-band bottom. The energy of so spread an electron depends on the cell. At its one k-point, the perfect crystal's lowest empty level lies 0.46 eV above the conduction-band bottom, and the electron gains up to 0.21 eV by exchange with itself."]}, "run_times": {"this_property": ["Our DFT code, r²SCAN DFPT permittivity and Born charges with their ground state (32 atoms, 72 k-points, further k-points of its own for the field's response): 28 s on 16 vCPUs (AMD EPYC).", "Our DFT code, RPA@r²SCAN dielectric matrix at one q-point with its ground state (32 atoms, 3 k-points, 1,050 empty bands, 150 eV screening cutoff): 14 s on 16 vCPUs (AMD EPYC).", "Our DFT code, DD-RSH-CAM single point (32 atoms, 45 k-points): 33 s on 16 vCPUs (AMD EPYC).", "Our DFT code, DD-RSH-CAM's screened stand-in single point with band energies (32 atoms, 45 k-points, bands at 7 k-points): 2.8 min on 16 vCPUs (AMD EPYC).", "Our DFT code, r²SCAN single point (32 atoms, 45 k-points): 5 s on 4 vCPUs (AMD EPYC).", "Our DFT code, HSE06 single point with band energies (32 atoms, 45 k-points, bands at 7 k-points): 78 s on 16 vCPUs (AMD EPYC).", "Our DFT code, r²SCAN single point with band energies (32 atoms, 75 k-points, bands at 4 k-points): 11 s on 4 vCPUs (Intel Xeon).", "Our DFT code, r²SCAN DFPT Γ-point phonons, permittivity and Born charges with their ground state (32 atoms, 72 k-points, further k-points of its own for the field's response): 1.8 min on 16 vCPUs (AMD EPYC).", "Our DFT code, r²SCAN DFPT Γ-point phonons with their ground state (32 atoms, 256 k-points): 62 s on 16 vCPUs (AMD EPYC).", "pydefect, finite-size charge corrections, 12 runs: 2 to 4 s each on 4 vCPUs (AMD EPYC), summing to 36 s.", "Its runs, timed or not, include those on the perfect crystal, and the semilocal search for the defect's structures."]}}